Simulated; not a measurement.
{"step": "IrH(PF3)3* → IrH(PF3)2* + PF3*", "face": "Ir(111)", "about": "Part of a network of reactions for the thermal atomic layer deposition of Ir on itself. The slab was cut from the crystal at rev-vdW-DF2's lattice (a = 3.859 Å), and is 11.1 Å thick, with its lowest 67% of atoms held. In rev-vdW-DF2's tests of this slab with Cl, CO and an adatom, a finer k-mesh than the energies' moved an energy of adsorption by up to 0.02 eV (1.0%), a wider cell (where the site was the same) by 0.05 eV (2.3%), and more held layers by 0.06 eV (2.9%), where the percentages are of those energies' mean size.", "method": "Plane-wave PAW DFT in our DFT code. rev-vdW-DF2 made the structures and vibrations, from starts that learned potentials proposed, and r²SCAN+rVV10, optB88-vdW and RPBE are single points on those structures. optB88-vdW is close kin to rev-vdW-DF2, so their agreement shows little, and RPBE has no dispersion, so it binds large fragments too weakly. A star marks what is adsorbed. Each fragment is alone in its cell on a clean face, where a film that grows is crowded and rough. Energies are electronic, with no zero-point energy unless they say so. The slab is Ir150, with its lowest 100 atoms held, in a cell of 1.61 nm² by 30 Å, with a dipole correction. Its k-mesh is 2×2 shifted for structures and 3×3 shifted for energies, which are extrapolated from a Gaussian smearing of 0.2 eV. Each energy had a search for lower electronic states. rev-vdW-DF2's also tested for a magnet, and the other methods have spin only where it found one. Wavenumbers are with the slab held still, so by the reduced mass the stretch of a bond to one of its atoms is too low, by up to about half where that atom is much the lighter. Reactants and products are each at their lowest found, and apart, from runs that aren't among those timed here. Atoms count as bonded within 1.22 times the sum of their covalent radii plus 0.1 Å, and hollows of different stacking aren't told apart.", "search": "The learned potential PET-MAD began 18 scans and 40 guesses with the bonds half made, and refined the lowest, which it also tried at 24 other places. Another learned potential climbed from 32 copies of the lowest tops. DFT tried 1 of the lowest paths, and a lower one may exist. Moves between sites and conformers are taken to be faster than the step. One calculator jumped between all these structures, which is the likely cause of any warning on its trajectory's energy.", "known_errors": ["Against 15 barriers of small molecules on Ru, Rh, Ir and NiAl, derived from measurements (three are those of functionals that match molecular beams, one of them RPBE), the mean absolute error was 0.41 eV (46% of the mean size) in rev-vdW-DF2, 0.50 (55%) in r²SCAN+rVV10, 0.35 (39%) in optB88-vdW and 0.16 (18%) in RPBE. On average rev-vdW-DF2 put the 7 from the gas 0.56 eV (77%) too low, the 5 splittings on the surface 0.29 eV (31%) too low and the 3 recombinations 0.28 eV (22%) too high. In rev-vdW-DF2, 29 differences between them of over 0.2 eV (0.87 on average) were 58% off, and 86% had the right sign. So rev-vdW-DF2 missed our pass mark (0.2 eV and 25%, with differences under 50% off and 85% right in sign). RPBE met it. Trends between faces are barely tested. No measured case had a halogen, a precursor or a large ligand, or was on Mo or a silicide.", "In all 26 whole reactions that were checked against tabulated enthalpies (of metal halides, carbonyls and RuO₄), all four methods put the way from the gaseous precursor to the film too far uphill, by a mean 1.6 to 1.9 eV a molecule (47% to 57% of the mean size). Their spread doesn't show this error, and how it's shared among the steps is unknown.", "A random 162 steps were searched again on PET-MAD alone, about three times as hard and from another seed. In rev-vdW-DF2 its top was over 0.1 eV lower (about 14% of a typical barrier) in 24, and that much higher in 11. Only 10 of the lower ones were converged saddles that lead to the products, and those were at most 0.5 eV lower.", "As a test of the program alone, VASP made r²SCAN+rVV10 single points on the same structures for 1099 steps of smaller fragments without spin. Its barriers differed from our DFT code's by a mean 0.004 eV (0.6% of their mean size), and by at most 0.03."], "outcome": "The top is a saddle that was converged on DFT's forces, with a negative curvature along its mode. DFT relaxations from its two sides gave the structures before and after it. Those could stop at 0.05 eV/Å, so either may be a shelf and no true minimum. The saddle's mode hardly changes the reacting Ir–P distance, so it's mainly another motion, such as a turn, a slide or an approach to the slab.", "top_above_the_reactants_eV": {"rev-vdW-DF2": 0.04, "r²SCAN+rVV10": 0.03, "optB88-vdW": 0.04, "RPBE": 0.04, "range": "0.01 eV, of values near zero (0.01 eV without RPBE)"}, "reaction_energy_eV": {"rev-vdW-DF2": -0.56, "r²SCAN+rVV10": -0.61, "optB88-vdW": -0.53, "RPBE": -0.84, "range": "0.31 eV, 49% of their mean size (0.08 eV without RPBE)", "signs": "agree"}, "rates": {"about": "By transition-state theory, at kT/h over the highest in free energy of the top and the two sides, with no tunnelling, diffusion or count of equivalent paths. Where two fragments meet, a constant is per site, and is to be multiplied by both coverages. The adsorbate's atoms vibrate harmonically on a rigid slab, with imaginary modes and those under 50 cm⁻¹ raised to that, which understates the entropy of what is loosely bound.", "°C": [200, 300, 400], "forward": {"rev-vdW-DF2_zero_point_change_to_the_top_eV": -0.01, "rev-vdW-DF2_prefactor_over_the_top_at_300_°C_per_s": "1.4e+12", "log10_rate_constant_per_s": {"rev-vdW-DF2": [11.9, 11.9, 12.0], "r²SCAN+rVV10": [11.9, 11.9, 12.0], "optB88-vdW": [11.9, 11.9, 12.0], "RPBE": [11.8, 11.9, 11.9], "range": [0.1, 0.0, 0.1], "range_without_RPBE": [0.0, 0.0, 0.0]}}, "backward": {"rev-vdW-DF2_zero_point_change_to_the_top_eV": -0.01, "rev-vdW-DF2_prefactor_over_the_top_at_300_°C_per_s": "4.4e+11", "log10_rate_constant_per_s": {"rev-vdW-DF2": [5.5, 6.6, 7.3], "r²SCAN+rVV10": [4.9, 6.1, 6.9], "optB88-vdW": [5.8, 6.8, 7.5], "RPBE": [2.4, 4.1, 5.2], "range": [3.4, 2.7, 2.3], "range_without_RPBE": [0.9, 0.7, 0.6]}}}, "in_rev-vdW-DF2": {"apart": {"IrH(PF3)3*": "Ir to 3 Ir; P to 1 Ir; H to 1 Ir", "IrH(PF3)2*": "Ir to 3 Ir; H to 1 Ir", "PF3*": "P to 1 Ir"}, "along_the_path": {"before": {"eV_against_the_top_on_the_structures_mesh": -0.04, "parting_Ir1–P3_Å": 2.35, "bonded": "Ir to 3 Ir; P to 1 Ir; H to 1 Ir"}, "top": {"eV_against_the_top_on_the_structures_mesh": 0.0, "parting_Ir1–P3_Å": 2.43, "bonded": "Ir to 2 Ir; P to 1 Ir; H to 1 Ir"}, "after": {"eV_against_the_top_on_the_structures_mesh": -0.48, "parting_Ir1–P3_Å": 3.46, "bonded": "Ir to 3 Ir; P to 1 Ir; H to 1 Ir"}}, "at_the_top": {"bonds_to_the_slab_Å": {"Ir1–Ir(s)": [2.61, 2.62], "P3–Ir(s)": [2.4], "H14–Ir(s)": [1.71]}, "own_bonds_Å": {"Ir1–P3": 2.43, "F2–P3": 1.63, "P3–F4": 1.62, "P3–F5": 1.58, "Ir1–P7": 2.22, "F6–P7": 1.57, "P7–F8": 1.57, "P7–F9": 1.57, "Ir1–P11": 2.21, "F10–P11": 1.57, "P11–F12": 1.57, "P11–F13": 1.57, "Ir1–H14": 1.95}, "bader_charge_e": 0.01, "bader_charges_e": {"Ir1": -0.09, "F2": -0.79, "P3": 2.31, "F4": -0.79, "F5": -0.8, "F6": -0.78, "P7": 2.51, "F8": -0.79, "F9": -0.8, "F10": -0.78, "P11": 2.51, "F12": -0.8, "F13": -0.79}, "work_function_eV": {"clean": 5.75, "with_it": 5.79}, "d_band_centre_of_the_bonded_atoms_when_clean_eV": -2.13, "largest_move_of_a_slab_atom_Å": 0.25, "wavenumbers_cm-1": "48i 29 31 38 39 51 65 68 69 84 115 127 179 194 202 210 212 225 233 246 265 318 349 358 361 367 401 487 497 504 534 646 674 714 800 814 841 845 851 856 878 1490", "structure_Å": "Ir1 0.00 0.00 2.18; F2 -0.37 2.12 4.20; P3 0.04 2.39 2.65; F4 -0.81 3.76 2.76; F5 1.49 2.90 3.01; F6 -1.48 -0.52 5.07; P7 -1.71 -0.40 3.53; F8 -2.93 0.59 3.55; F9 -2.49 -1.75 3.32; F10 1.49 -0.29 5.09; P11 1.70 -0.41 3.54; F12 2.30 -1.86 3.49; F13 3.03 0.41 3.42; H14 0.00 -1.91 1.77; Ir(s) -1.45 0.06 0.00; Ir(s) 1.44 0.07 0.00; Ir(s) -0.01 2.40 0.25; Ir(s) 0.00 -2.28 0.10"}}, "notes": ["Whatever has over nine atoms other than H is in a wider cell than the rest. Each energy is taken against its own cell's clean slab."], "run_times": ["a search for a fragment's poses with the learned potential PET-MAD (164 atoms): 2,055 s on 16 vCPUs (AMD EPYC).", "a search for a step's saddles with the learned potential PET-MAD (164 atoms): 3,814 s on 16 vCPUs (AMD EPYC).", "rev-vdW-DF2 search for a saddle and its ends in our DFT code, with the learned potential PET-MAD choosing the steps (164 atoms): 1,600 s on 16 vCPUs (Intel Xeon).", "rev-vdW-DF2 relaxation of a slab in our DFT code (150 atoms): 177 s on 16 vCPUs (AMD EPYC).", "a run of our DFT code that needed more memory, 2 runs (150 to 164 atoms): 260 to 306 s each on 16 vCPUs (AMD EPYC).", "rev-vdW-DF2 single point on a slab in our DFT code, with a search for lower electronic states, 2 runs (150 to 164 atoms): 693 to 962 s each on 32 vCPUs (AMD EPYC).", "r²SCAN+rVV10 single point on a slab in our DFT code, with a search for lower electronic states, 2 runs (150 to 164 atoms): 475 to 636 s each on 16 vCPUs (AMD EPYC).", "optB88-vdW single point on a slab in our DFT code, with a search for lower electronic states, 2 runs (150 to 164 atoms): 189 to 266 s each on 16 vCPUs (AMD EPYC).", "RPBE single point on a slab in our DFT code, with a search for lower electronic states, 2 runs (150 to 164 atoms): 123 to 206 s each on 16 vCPUs (AMD EPYC).", "rev-vdW-DF2 single point on a slab in our DFT code, with a search for lower electronic states (150 atoms): 111 s on 16 vCPUs (AMD EPYC).", "searches for saddles and their ends with a learned potential, and not DFT (164 atoms): 37 s on one shared H100.", "rev-vdW-DF2 force constants of an adsorbate by finite differences in our DFT code, 3 runs (164 atoms): 1,278 to 2,127 s each on 16 vCPUs (AMD EPYC)."]}